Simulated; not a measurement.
{"formula": "Sr2CdSnCl8", "space_group": "P2/m", "property": "Mössbauer parameters", "of": {"nucleus": "119Sn"}, "method": {"name": "r²SCAN+rVV10", "program": "dft", "known_error": "In our tests its isomer shifts missed 27 measured ones by 0.12 mm/s on average, and its splittings were typically a quarter off, and too large for tin(II)."}, "notes": ["The parameters are for atoms at rest. Velocities are for the γ ray of 23.87 keV. The splitting has the sign of eQVzz, for the excited level's tabulated quadrupole moment Q of −132 mb (Stone, IAEA, INDC(NDS)-0833, 2021).", "The isomer shift is against CaSnO₃ or SnO₂, from the density at the nucleus by a straight line that is fitted to the measured shifts of 27 sites. How well it ranks similar crystals hasn't been tested.", "Spin–orbit coupling is left out, which can move the gradients at and beside Sn. In our tests it moved some heavy elements' by next to nothing, and Bi's in Bi₂Se₃ by over half.", "The remaining notes are on the crystal's structure and ground state.", "The gap of a halide in r²SCAN+rVV10 is typically 25 to 35% too narrow, by our tests."], "structure": {"cell": {"a": 6.34, "b": 8.587, "c": 6.481, "beta": 90.55}, "sites": [["Sr", "2i", 0, 0.2434, 0], ["Cd", "1g", 0.5, 0, 0.5], ["Sn", "1h", 0.5, 0.5, 0.5], ["Cl", "2m", 0.2616, 0, 0.165], ["Cl", "2n", 0.2497, 0.5, 0.1426], ["Cl", "4o", 0.2678, 0.2336, 0.641]], "relaxed_in": "r²SCAN+rVV10", "starting_structure": "a calculated one from the Alexandria database"}, "values": {"sites": {"Sn": {"isomer_shift_mm_per_s": 4.38, "quadrupole_splitting_mm_per_s": -0.35, "Vzz_1e21_V_per_m2": 4.18, "asymmetry": 0.04, "Vzz_axis": "at 86° to its shortest bond (to Cl)"}}}, "ground_state": {"method": "r²SCAN+rVV10", "program": "dft", "energy_above_hull_meV_per_atom": 75, "magnetic_order": "none"}, "notes_on_the_results": {"notes": ["By Löwdin's projections, Sn's valence shell holds 1.95 s and 1.25 p electrons, of which the p orbital along the axis of Vzz holds 0.38 electrons, and the two across it 0.44 each on average. These counts move charge from anions to cations, so they compare only between sites with like neighbours, and to about 0.03 electron. In our tests an imbalance of under 0.2 electron followed the gradient poorly. In a few test crystals an s electron was worth about +3.6 mm/s of shift, and a p electron −0.4."]}, "run_times": {"this_property": ["r²SCAN+rVV10 single point with electric field gradients (12 atoms, 96 k-points): 12 s on 16 vCPUs (Intel Xeon).", "r²SCAN+rVV10 single point (12 atoms, 96 k-points): 14 s on 16 vCPUs (Intel Xeon).", "Together these used 6.9 vCPU-minutes."]}}